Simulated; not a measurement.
{"material": "amorphous InGaZnO₄", "defect": "interstitial Cu", "method": "These results are calculated by density functional theory, in the hybrid HSE06 unless a key names another functional. The film is modelled by 6 periodic cells, with no surface, which were chosen from 8 for a low energy and a wide gap. First the learned potential PET-MAD-S 1.6 quenched them from the melt at about 60 K/ps, with springs to keep hot anions from pairing. r²SCAN then aged each by keeping whichever of over 100 local disturbances lowered it, and r²SCAN+rVV10 relaxed it to zero stress. Plain r²SCAN then relaxed its atoms once more. Each site is a random hollow of a cell. The film only relaxes about the defect, and isn't melted or annealed with it, so an impurity that was there during growth may be bonded otherwise. The search can move the defect by a bond or more, and to another place at each charge. Our plane-wave PAW DFT code relaxed each charge at fixed volume and spin, first in r²SCAN (500 eV) from distorted starts and from the neighbouring charges' structures, and then in HSE06 (450 eV) from the best of those, at the k-point (¼, ¼, ¼), with Γ too for the band edges. Spin–orbit coupling and zero-point motion are left out. Charged cells have Kumagai and Oba's correction, and vertical levels that of Gake et al., both in our own code, with the film's dielectric constants from perturbation theory in r²SCAN, at Γ in one to three of its cells.", "known_error": "In our tests, mostly on vacancies, H and main-group guests in oxides and nitrides, a site's thermodynamic level in HSE06 moved by 0.05 eV in VASP at the same structures (root mean square), by 0.2 in a cell four times as large, and by 0.2 with 60% more starts, which moved a mean of six sites by 0.1. Most hardly moved, and a few by 1 eV or more. Those starts moved HSE06's vertical levels by 0.4 eV, and formation energies in both HSE06 and r²SCAN by 0.2, apart from two sites in Si₃N₄. Where we compared them, HSE06's gaps of such cells lay from about 1.5 eV under measured ones (SiO₂ and AlN) to about 1 over (Nb₂O₅), so whether a level near an edge is in a real film's gap isn't settled.", "check_against_measurements": "In HSE06, eleven vertical levels in amorphous oxides were 0.9 eV from measured absorption, photoemission and detrapping energies (root mean square), which misses our bar of 0.6, though an absorption also has the attraction that these leave out. The error in a change was 1.2 eV, against 2.1 for predicting none. HSE06's thermodynamic levels in two silicate glasses failed against redox potentials in melts: under 80% of pairs were in order, and changes were worse than predicting none. A melt compensates each charge and these cells don't, and the errors follow the defect's charge, by about 1 eV for each unit.", "definitions": "A level is the Fermi level at which two relaxed charges are equal in energy, whatever barrier lies between them. A vertical level keeps the atoms of its first charge, and has no attraction between electron and hole. Each method's edges are its own highest filled and lowest empty levels of the same cell with nothing added. They can be tail states, and they and the film's own traps can lie on the miscoordinated atoms that a fast quench leaves. U is the level at which a charge gains an electron less that at which it loses one. It is given only at sites where every carrier is on or beside the defect, and the spin on the Cu changes in both steps with no bond between anions made or broken, so its mean needn't be the difference of the mean levels. A carrier counts as spread if under about half of it lies in a sphere of 15 atoms' volume. So small a cell can't hold a shallow, hydrogen-like state. A state with no unpaired electron is spin-restricted. Each method has its own state of each charge, which is the lowest that it found, except that one with a spread carrier has to be 0.7 eV lower to count, and one with a carrier trapped elsewhere 0.5 eV. Charges that weren't tried can be lower, as the film itself can trap further carriers. A bond is any contact within 0.45 Å of the covalent radii's sum that no third atom bridges at over 80°. Formation energies have the Fermi level at the method's own valence edge, and exchange atoms with fcc Cu. They leave out what the glass itself gained, where undoing the defect shows a gain. If the Cu held all the change, its formal valence would be the charge. An atom's spin or share is that in its Voronoi cell.", "charges_tried": ["+3", "+2", "+1", "0", "−1"], "site": "5 of 6", "place_angstrom": [8.01, 0.63, 0.87], "the_host_cells_atoms_by_number_of_bonds_in_r2scan": {"Ga": {"4": 8, "5": 6, "6": 1}, "In": {"5": 9, "6": 6}, "O": {"3": 26, "4": 33, "5": 1}, "Zn": {"4": 9, "5": 6}}, "structure_before_relaxing_made_from_the_r2scan_host": {"lattice_angstrom": [[10.6, -0.059, 0.395], [-0.066, 11.175, 0.141], [0.393, 0.138, 10.858]], "positions_angstrom": {"Ga1": [1.38, 1.58, 4.5], "Ga2": [7.53, 7.0, 7.79], "Ga3": [9.62, 3.79, 11.62], "Ga4": [6.83, 8.03, 1.94], "Ga5": [9.24, 5.79, 5.77], "Ga6": [1.79, 3.6, 10.09], "Ga7": [7.7, 9.01, 9.91], "Ga8": [8.9, 9.95, 2.84], "Ga9": [10.63, 9.94, 10.48], "Ga10": [6.16, 10.02, 4.34], "Ga11": [10.18, 0.3, 7.82], "Ga12": [4.55, 5.73, 8.02], "Ga13": [0.6, 0.94, 1.08], "Ga14": [3.79, 7.86, 2.95], "Ga15": [2.96, 10.73, 3.1], "In16": [4.74, 8.88, 8.29], "In17": [4.04, 1.18, 6.01], "In18": [5.61, 6.95, 5.17], "In19": [6.97, 5.19, 2.85], "In20": [2.23, 6.42, 6.03], "In21": [8.05, 1.34, 9.71], "In22": [6.56, 4.03, 5.97], "In23": [4.73, 2.64, 8.94], "In24": [10.04, 5.07, 8.82], "In25": [2.7, 0.05, 8.93], "In26": [8.59, 1.82, 3.44], "In27": [10.65, 8.45, 7.77], "In28": [0.81, 7.82, 3.64], "In29": [9.82, 7.12, 0.9], "In30": [0.23, 4.5, 3.02], "O31": [0.6, 2.84, 11.37], "O32": [8.21, 6.08, 9.19], "O33": [2.21, 4.14, 2.46], "O34": [0.51, 6.43, 2.05], "O35": [2.48, 11.25, 4.87], "O36": [0.88, 3.6, 8.49], "O37": [1.32, 8.24, 10.39], "O38": [10.33, 5.34, 10.89], "O39": [8.12, 6.76, 2.06], "O40": [5.58, 7.15, 3.04], "O41": [2.74, 2.77, 5.14], "O42": [0.54, 1.57, 6.31], "O43": [2.83, 6.67, 3.99], "O44": [5.39, 4.55, 9.18], "O45": [3.86, 10.44, 7.25], "O46": [8.47, 1.33, 7.61], "O47": [1.84, 1.09, 2.49], "O48": [6.68, 8.7, 5.5], "O49": [3.15, 2.37, 10.46], "O50": [8.86, 3.96, 2.55], "O51": [7.97, 11.05, 4.67], "O52": [1.2, -0.35, -0.07], "O53": [6.78, 8.56, 8.34], "O54": [3.13, 1.77, 7.86], "O55": [9.65, 8.81, 4.06], "O56": [5.58, 0.54, 4.77], "O57": [8.51, 3.34, 10.25], "O58": [6.19, 5.92, 7.02], "O59": [2.16, 9.14, 2.52], "O60": [5.65, 2.38, 6.96], "O61": [4.06, 10.01, 10.06], "O62": [4.07, 7.58, 6.56], "O63": [4.29, 9.35, 4.07], "O64": [10.51, 2.56, 4.36], "O65": [3.48, 7.29, 1.2], "O66": [7.12, 10.67, 10.28], "O67": [7.86, 2.65, 5.19], "O68": [10.95, 5.73, 5.14], "O69": [5.98, 4.92, 0.96], "O70": [9.68, 0.44, 2.34], "O71": [9.35, 9.18, 1.2], "O72": [4.34, 11.2, 1.99], "O73": [1.4, 8.38, 5.66], "O74": [4.21, 7.08, 9.25], "O75": [0.95, 6.62, 7.83], "O76": [9.0, 7.33, 6.73], "O77": [7.11, 1.85, 1.99], "O78": [5.32, 4.84, 4.45], "O79": [6.61, 8.07, 11.09], "O80": [1.01, 10.21, 8.31], "O81": [9.51, 10.02, 7.08], "O82": [9.87, 11.61, 9.85], "O83": [7.02, 9.69, 2.68], "O84": [9.47, 8.56, 9.65], "O85": [2.6, 5.19, 10.42], "O86": [4.55, 2.83, 2.53], "O87": [6.02, 1.85, 10.33], "O88": [9.13, 4.42, 7.02], "O89": [7.72, 5.6, 4.8], "O90": [3.25, 4.88, 7.04], "Zn91": [2.38, 8.95, 0.52], "Zn92": [7.26, 0.97, 6.08], "Zn93": [7.14, 4.77, 10.0], "Zn94": [3.66, 4.05, 3.83], "Zn95": [3.07, 9.4, 5.75], "Zn96": [8.57, 9.28, 5.63], "Zn97": [1.99, 3.18, 6.99], "Zn98": [5.28, 6.62, 10.97], "Zn99": [5.12, -0.26, 0.12], "Zn100": [5.55, 1.21, 2.92], "Zn101": [2.28, 5.76, 1.36], "Zn102": [5.82, 2.95, 1.01], "Zn103": [2.97, 2.49, 1.53], "Zn104": [9.54, 2.65, 6.36], "Zn105": [2.14, 6.77, 9.43], "Cu106": [8.01, 0.63, 0.87]}}, "gap_in_hse06_ev": 2.5, "gap_in_r2scan_ev": 1.34, "levels": [{"charges": "+3/+2", "above_valence_edge_in_hse06_ev": -0.25, "below_conduction_edge_in_hse06_ev": 2.76, "above_valence_edge_in_r2scan_ev": -0.52, "notes_on_hse06": ["Here it lies below the valence edge, so charge +3 is at best metastable."]}, {"charges": "+2/+1", "above_valence_edge_in_hse06_ev": 1.74, "below_conduction_edge_in_hse06_ev": 0.76, "above_valence_edge_in_r2scan_ev": 0.85}, {"charges": "+1/0", "above_valence_edge_in_hse06_ev": null, "below_conduction_edge_in_hse06_ev": null, "notes_on_hse06": ["Here there is no value, as a carrier is spread over the cell at charge 0."]}, {"charges": "0/−1", "above_valence_edge_in_hse06_ev": null, "below_conduction_edge_in_hse06_ev": null, "notes_on_hse06": ["Here there is no value, as a carrier is spread over the cell at charge 0 and −1."]}], "vertical_levels": [{"from_charge": "+3", "to_charge": "+2", "above_valence_edge_in_hse06_ev": 0.91, "below_conduction_edge_in_hse06_ev": 1.6}, {"from_charge": "+1", "to_charge": "+2", "above_valence_edge_in_hse06_ev": 0.2, "below_conduction_edge_in_hse06_ev": 2.3}], "u_by_charge_in_hse06_ev": {"+2": 2.0}, "states_in_hse06": [{"charge": "+3", "unpaired_electrons": 0, "carriers": "on or beside the defect", "formation_energy_in_r2scan_ev": -1.15, "correction_included_in_hse06_ev": 1.9, "bonds_of_the_added_Cu": "O at 1.83, O at 1.84, O at 1.86, O at 1.88 Å", "other_minima": [{"uncorrected_energy_over_this_in_hse06_ev": -0.2, "unpaired_electrons": 2, "carriers": "some trapped elsewhere in the film"}, {"uncorrected_energy_over_this_in_hse06_ev": 0.2, "unpaired_electrons": 0}], "unpaired_electrons_tried_in_either_method": [0, 2], "starts": {"HSE06": 3, "r²SCAN": 19}, "largest_force_ev_per_angstrom": 0.014, "relaxed_positions_of_atoms_that_moved_over_0.15_angstrom": {"Ga8": [8.93, 10.04, 3.27], "Ga10": [5.89, 9.85, 4.42], "In21": [7.96, 1.42, 9.47], "O51": [8.43, 11.22, 4.66], "O53": [6.81, 8.63, 8.47], "O55": [9.65, 8.68, 4.17], "O56": [5.71, 0.45, 4.78], "O57": [8.3, 3.28, 10.39], "O63": [4.15, 9.28, 4.13], "O66": [7.32, 10.75, 10.74], "O70": [9.58, 0.49, 2.15], "O71": [9.03, 9.59, 1.21], "O77": [7.23, 1.45, 1.8], "O79": [6.58, 8.17, 11.21], "O81": [9.43, 9.96, 7.2], "O83": [7.02, 9.72, 2.92], "O84": [9.47, 8.54, 9.81], "O86": [4.73, 2.74, 2.45], "O87": [5.97, 1.74, 10.2], "Zn95": [2.93, 9.46, 5.77], "Zn96": [8.53, 9.15, 5.77], "Zn102": [5.94, 2.88, 0.9], "Cu106": [8.16, -0.01, 1.08]}}, {"charge": "+2", "unpaired_electrons": 1, "carriers": "on or beside the defect", "lowest_of_the_charges_tried_at_fermi_levels": "below 1.74 eV", "formation_energy_in_r2scan_ev": -1.67, "correction_included_in_hse06_ev": 0.99, "bonds_of_the_added_Cu": "O at 1.94, O at 1.96, O at 1.98, O at 2.08 Å", "atoms_with_most_spin": [{"atom": "Cu106", "spin": 0.71}], "other_minima": [{"uncorrected_energy_over_this_in_hse06_ev": 0.34, "unpaired_electrons": 1}], "unpaired_electrons_tried_in_either_method": [1], "starts": {"HSE06": 2, "r²SCAN": 11}, "largest_force_ev_per_angstrom": 0.044, "relaxed_positions_of_atoms_that_moved_over_0.15_angstrom": {"Ga8": [8.99, 10.0, 3.15], "Ga10": [5.94, 9.85, 4.37], "In21": [7.97, 1.42, 9.47], "O51": [8.4, 11.14, 4.62], "O55": [9.68, 8.68, 4.15], "O56": [5.72, 0.44, 4.79], "O66": [7.26, 10.72, 10.58], "O70": [9.63, 0.48, 2.15], "O71": [9.16, 9.4, 1.25], "O77": [7.2, 1.51, 1.86], "O83": [7.03, 9.7, 2.84], "O86": [4.67, 2.73, 2.49], "Zn92": [7.38, 0.88, 5.92], "Zn102": [5.94, 2.86, 0.96], "Cu106": [8.11, -0.03, 1.01]}}, {"charge": "+1", "unpaired_electrons": 0, "carriers": "on or beside the defect", "lowest_of_the_charges_tried_at_fermi_levels": "above 1.74 eV", "formation_energy_in_r2scan_ev": -0.82, "correction_included_in_hse06_ev": 0.34, "bonds_of_the_added_Cu": "O at 1.91, O at 1.95, O at 2.20, In at 2.65 Å", "other_minima": [{"uncorrected_energy_over_this_in_hse06_ev": 0.9, "unpaired_electrons": 2, "carriers": "some away from the defect"}], "unpaired_electrons_tried_in_either_method": [0, 2], "starts": {"HSE06": 2, "r²SCAN": 14}, "largest_force_ev_per_angstrom": 0.013, "relaxed_positions_of_atoms_that_moved_over_0.15_angstrom": {"Zn99": [4.98, -0.19, 0.04], "Zn100": [5.43, 1.25, 3.03], "Cu106": [7.32, 0.14, 1.1]}}, {"charge": "0", "unpaired_electrons": 1, "carriers": "some spread over the cell", "bonds_of_the_added_Cu": "O at 1.91, O at 1.95, O at 2.19, In at 2.65 Å", "atoms_with_most_spin": [{"atom": "In19", "spin": 0.03, "from_the_added_atom_angstrom": 5.4, "bonds": "O at 2.09, O at 2.13, O at 2.14, O at 2.28, O at 2.33, O at 2.43 Å"}], "unpaired_electrons_tried_in_either_method": [1], "starts": {"HSE06": 2, "r²SCAN": 10}, "largest_force_ev_per_angstrom": 0.011, "relaxed_positions_of_atoms_that_moved_over_0.15_angstrom": {"Zn99": [4.98, -0.19, 0.03], "Zn100": [5.43, 1.26, 3.02], "Cu106": [7.34, 0.14, 1.1]}}, {"charge": "−1", "unpaired_electrons": 0, "carriers": "some spread over the cell", "bonds_of_the_added_Cu": "O at 1.92, O at 1.96, O at 2.19 Å", "unpaired_electrons_tried_in_either_method": [0], "starts": {"HSE06": 2, "r²SCAN": 11}, "largest_force_ev_per_angstrom": 0.008, "relaxed_positions_of_atoms_that_moved_over_0.15_angstrom": {"In21": [8.04, 1.39, 9.57], "Zn99": [4.98, -0.19, 0.03], "Zn100": [5.44, 1.26, 3.02], "Cu106": [7.35, 0.13, 1.11]}}]}